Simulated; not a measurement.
{"formula": "Fe6OF11", "space_group": "Cm", "property": "dielectric response", "method": {"name": "r²SCAN+U (U = 2.5 eV on Fe) finite displacements for the vibrations and the Born charges, by forces and Berry phases, and HSE06 perturbation theory for the electronic permittivity, at 0 K, in its magnetic order", "program": "dft", "known_error": "In our tests of this method on magnetic insulators in which HSE06 gave a value, most of them with a U, the electronic permittivity was typically 5% from the measured one (12 crystals, whose mean errors reached 10%), and the static one typically 7% (15, many measured at room temperature, whose mean errors reached 21%)."}, "notes": ["Perturbation theory here doesn't take r²SCAN with spin, so the electronic permittivity is HSE06's, on the same structure.", "The indices and the reflectance, at normal incidence, hold well below the gap and above the vibrations, and the polarisability is by Clausius and Mossotti's relation. A single permittivity is a mean over directions, and the single index and the reflectance follow from the mean electronic permittivity. The principal indices are listed lowest first, and the birefringence is their spread.", "Tensors have x along a and y in the plane of a and b, and a Born tensor is that of the atom at its site's listed position, with a row for each direction of the field. An element's sites are numbered in the structure's order.", "The listed frequencies are harmonic, at Γ and transverse, with each degenerate set given once. Stability away from Γ wasn't calculated.", "The static permittivity is for a cell that keeps its shape, so it leaves out any part from a piezoelectric strain.", "The remaining notes are on the crystal's structure and ground state.", "In our tests on five chlorides and bromides, the gap in r²SCAN with a U was up to 1.5 eV too narrow. We have tested no fluoride, whose gap may be several eV too narrow.", "r²SCAN+U can choose the wrong magnetic order, or give one to a crystal that really has none."], "caution": "Some of these results are doubtful; see the notes after them.", "structure": {"cell": {"a": 9.286, "b": 6.693, "c": 7.378, "beta": 109.35}, "sites": [["Fe", "2a", 0, 0, 0], ["Fe", "2a", 0.003, 0, 0.4813], ["Fe", "2a", 0.3074, 0, 0.3239], ["Fe", "2a", 0.3319, 0, 0.8219], ["Fe", "2a", 0.6607, 0, 0.1573], ["Fe", "2a", 0.6655, 0, 0.6528], ["O", "2a", 0.1054, 0, 0.2953], ["F", "2a", 0.2475, 0, 0.0373], ["F", "2a", 0.4206, 0, 0.6074], ["F", "2a", 0.5454, 0, 0.3462], ["F", "2a", 0.7645, 0, 0.9587], ["F", "2a", 0.9001, 0, 0.6871], ["F", "4b", 0.0005, 0.2993, 0.9796], ["F", "4b", 0.1649, 0.2042, 0.6651], ["F", "4b", 0.3274, 0.2958, 0.3244]], "relaxed_in": "r²SCAN+U (U = 2.5 eV on Fe)", "starting_structure": "a calculated one from the Alexandria database"}, "values": {"static_permittivity": 7.52, "electronic_permittivity": 2.66, "ionic_permittivity": 4.85, "refractive_index": 1.63, "principal_refractive_indices": [1.597, 1.618, 1.679], "birefringence": 0.082, "reflectance_below_the_gap": 0.058, "electronic_polarisability_Å3_per_formula_unit": 18.4, "static_permittivity_tensor": [[7.61, 0, -0.45], [0, 7.65, 0], [-0.45, 0, 7.3]], "electronic_permittivity_tensor": [[2.82, 0, 0.02], [0, 2.55, 0], [0.02, 0, 2.62]], "born_charges_e": [{"site": "Fe1", "mean": 2.24, "tensor": [[1.98, 0, 0.38], [0, 2.57, 0], [0.19, 0, 2.17]]}, {"site": "Fe2", "mean": 2.31, "tensor": [[2.62, 0, -0.26], [0, 1.92, 0], [-0.23, 0, 2.4]]}, {"site": "Fe3", "mean": 3.19, "tensor": [[3.33, 0, 0.19], [0, 3.27, 0], [0.3, 0, 2.96]]}, {"site": "Fe4", "mean": 2.35, "tensor": [[2.35, 0, -0.1], [0, 2.01, 0], [-0.11, 0, 2.68]]}, {"site": "Fe5", "mean": 2.31, "tensor": [[2.51, 0, -0.24], [0, 2.09, 0], [-0.16, 0, 2.32]]}, {"site": "Fe6", "mean": 2.36, "tensor": [[2.23, 0, 0.32], [0, 2.66, 0], [0.27, 0, 2.2]]}, {"site": "O", "mean": -1.6, "tensor": [[-2.12, 0, 0.02], [0, -1.04, 0], [0.21, 0, -1.65]]}, {"site": "F1", "mean": -1.14, "tensor": [[-1.23, 0, 0.52], [0, -0.64, 0], [0.29, 0, -1.56]]}, {"site": "F2", "mean": -1.21, "tensor": [[-1.33, 0, -0.13], [0, -0.66, 0], [0.06, 0, -1.65]]}, {"site": "F3", "mean": -1.28, "tensor": [[-1.79, 0, 0.14], [0, -0.73, 0], [0.1, 0, -1.32]]}, {"site": "F4", "mean": -1.19, "tensor": [[-1.47, 0, 0.23], [0, -0.71, 0], [0.13, 0, -1.4]]}, {"site": "F5", "mean": -1.23, "tensor": [[-1.49, 0, 0.24], [0, -0.71, 0], [0.25, 0, -1.49]]}, {"site": "F6", "mean": -1.17, "tensor": [[-0.92, 0.1, -0.26], [0.01, -1.6, 0.03], [-0.23, 0.11, -0.98]]}, {"site": "F7", "mean": -1.16, "tensor": [[-0.84, 0.09, -0.13], [0.02, -1.61, 0], [-0.25, -0.02, -1.02]]}, {"site": "F8", "mean": -1.22, "tensor": [[-1.03, -0.41, -0.25], [-0.11, -1.81, 0.01], [-0.17, 0.01, -0.83]]}], "infrared_active_frequencies_cm-1": [67, 96, 101, 113, 117, 126, 134, 138, 143, 148, 156, 161, 166, 167, 172, 188, 189, 199, 214, 219, 229, 238, 246, 246, 253, 259, 268, 278, 284, 289, 304, 306, 313, 314, 319, 321, 339, 348, 363, 393, 400, 405, 409, 425, 431, 457, 468, 479, 495, 519, 714], "permittivity_that_each_adds": [0.0, 0.0, 0.04, 0.0, 0.01, 0.03, 0.02, 0.0, 0.0, 0.03, 0.01, 0.04, 0.1, 1.14, 0.04, 0.02, 0.82, 0.02, 0.12, 0.02, 0.16, 0.0, 0.0, 0.01, 0.02, 0.02, 0.0, 0.01, 0.04, 0.18, 0.18, 0.23, 0.01, 0.21, 0.06, 0.03, 0.02, 0.08, 0.02, 0.25, 0.02, 0.01, 0.2, 0.09, 0.27, 0.09, 0.04, 0.04, 0.02, 0.01, 0.05], "other_optical_frequencies_cm-1": [], "highest_polar_longitudinal_frequency_cm-1": 740}, "ground_state": {"method": "r²SCAN+U", "program": "dft", "energy_above_hull_meV_per_atom": 24, "magnetic_order": "ferrimagnetic"}, "notes_on_the_results": {"notes": ["Of the 4.85 that the ions add to the mean permittivity, 1.14 comes from the vibration at 167 cm⁻¹ (kinetic energy 71% F and 29% Fe) and 0.82 from that at 189 cm⁻¹ (52% F, 30% Fe and 17% O). The lowest vibration that adds 0.1 or more is at 166 cm⁻¹ (86% F and 11% Fe), and adds 0.10. The polar vibrations' mean frequency, weighted by what each adds and taken over inverse squares, is 220 cm⁻¹. That leaves out those under 134 cm⁻¹, which together add only 0.09.", "The lowest optical vibration's kinetic energy is 93% F, and the highest one's 84% O and 11% Fe.", "Where the gap without exact exchange is narrow or closed, as it is here, HSE06's electronic permittivity can be far off.", "For comparison, the crystal was relaxed again and calculated wholly in PBEsol, with a U of 3.5 eV on Fe. Its volume there is 0.1% smaller. Its gap on the k-mesh is then 1.19 eV. That gives a mean electronic permittivity of 3.10 and a static one of 8.45, with the lowest vibration at 69 cm⁻¹. That relaxation, and any run in PBEsol with phonons or Berry phases, count in this record's times, but not in its values."]}, "run_times": {"this_property": ["r²SCAN+U finite-difference Γ-point phonons with their ground state (18 atoms, 147 k-points, spin-polarised): 36 min on 16 vCPUs (AMD EPYC).", "r²SCAN+U single point with Berry-phase polarisation, 67 runs (18 atoms, 245 k-points, spin-polarised): 41 s to 1.9 min each on 16 vCPUs (AMD EPYC), summing to 82 min.", "HSE06 single point (18 atoms, 45 k-points, spin-polarised): 9.8 min on 16 vCPUs (AMD EPYC).", "HSE06 DFPT permittivity and Born charges with their ground state (18 atoms, 45 k-points, further k-points of its own for the field's response, spin-polarised): 8.9 min on 32 vCPUs (AMD EPYC).", "PBEsol+U single point, 4 runs (18 atoms, spin-polarised): from 12 s (30 k-points, light settings) to 34 s (48 k-points) on 4 vCPUs, summing to 84 s.", "PBEsol+U single point (18 atoms, 192 k-points, spin-polarised): 25 s on 16 vCPUs (AMD EPYC).", "PBEsol+U search for the lowest filling of the orbitals, 2 runs (18 atoms, 16 k-points, spin-polarised, light settings): 14 to 89 s each on 4 vCPUs (AMD EPYC).", "PBEsol+U relaxation (18 atoms, 48 k-points, spin-polarised, 6 steps): 20 s on 16 vCPUs (AMD EPYC).", "PBEsol+U single point with band energies, 2 runs (18 atoms, 192 k-points, spin-polarised): 30 s (bands at 107 k-points) and 31 s (bands at 88 k-points) on 16 vCPUs (AMD EPYC).", "PBEsol+U DFPT Γ-point phonons, permittivity and Born charges with their ground state (18 atoms, 147 k-points, 256-point k-mesh for the field's response in a reduced basis, spin-polarised): 1.9 h on 16 vCPUs (AMD EPYC).", "Together these used 69 vCPU-hours."]}}